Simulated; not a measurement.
{"formula": "SrLa2AlO", "space_group": "P4/mmm", "property": "optical response and colour of a metal", "method": {"name": "r²SCAN+rVV10", "program": "dft", "known_error": "In our tests on 21 metals, its reflectance near 633 nm missed the measured one by 4 percentage points in the median, but by 19 to 28 in copper, TiN and AuAl₂, and in an earlier test by 38 in VN."}, "notes": ["The spectrum is that of independent particles, without local fields or spin–orbit coupling. The free electrons' damping isn't calculated, but taken as 0.1 eV. The transitions between bands are smeared by 0.1 eV, and their lifetimes, which would smooth peaks and dips, are left out.", "A reflectance is a flat surface's at normal incidence, and the colour is that of its mirror reflection in daylight. They and ε are means over polarisations. The film is free-standing and has that mean ε, and the sunlight is AM1.5G. The sphere is far smaller than the wavelength, and a value for a range is a mean over photon energy.", "r²SCAN+rVV10 misplaces the f levels of La, so the transitions from or to them are unreliable.", "The lowest plasmon is taken as the first energy at which ε₁ rises through zero with an ε₂ under 2, or under 5 if that zero is sharp. The strongest peak of energy loss can lie far higher. Over 8 eV ε₁ often grazes zero, so the plasmon can be many eV wide, and another zero could have counted. Its energy hasn't been tested against measurement."], "structure": {"cell": {"a": 5.045, "c": 5.056}, "sites": [["Sr", "1a", 0, 0, 0], ["La", "2e", 0, 0.5, 0.5], ["Al", "1c", 0.5, 0.5, 0], ["O", "1b", 0, 0, 0.5]], "relaxed_in": "r²SCAN+rVV10", "starting_structure": "a calculated one from the Alexandria database"}, "values": {"unscreened_plasma_energy_of_free_electrons_eV": 3.07, "least_unscreened_plasma_energy_over_polarisations_eV": 2.58, "polarisation_of_plasmon_and_onset": "across c", "lowest_plasmon_eV": 11.91, "interband_onset_eV": null, "reflectance_percent": {"450 nm": 52, "550 nm": 55, "633 nm": 59, "650 nm": 59}, "permittivity_at_633_nm": {"ε1": -6.0, "ε2": 17}, "interband_ε2": {"0.5 eV": 7.2, "0.75 eV": 20, "1 eV": 29, "1.25 eV": 35, "1.5 eV": 28, "2 eV": 16, "3 eV": 6.9, "5 eV": 5.0}, "plasmonic_quality_−ε1/ε2_at_633_nm": 0.35, "colour_CIELAB": {"L*": 79, "a*": 1, "b*": 4, "C*": 4}, "sunlight_absorbed_by_an_opaque_piece_percent": 44, "daylight_through_a_10_nm_film_percent": 32, "width_of_hyperbolic_range_eV": 0.0, "absorption_of_a_small_sphere_in_water_um2_per_um3": {"400 to 700 nm": 26, "700 to 1350 nm": 4.7}, "mean_interband_ε2_from_800_to_2500_nm": 26}, "ground_state": {"method": "r²SCAN+rVV10", "program": "dft", "energy_above_hull_meV_per_atom": 42, "magnetic_order": "none"}, "notes_on_the_results": {"notes": ["The free electrons' plasma energy is 3.07 eV (3.3 across c and 2.6 along c). The plasmon is given for light polarised across c, where the crystal conducts best. That polarisation's ε₁ first rises through zero at 0.55 eV, but with an ε₂ of 17 that is too damped to count as a plasmon. The lowest zero that is sharp, or has little loss, is the plasmon at 11.91 eV.", "Up to 8 eV, the mean ε₂ of the transitions between bands has local peaks of 35 at 1.3 eV and 5.7 at 4.4 eV. For light polarised across c, the ε₂ of the transitions between bands is already over 1 at 0.3 eV, the lowest energy that is looked at, so no onset is given. A clear window, in which it stays under 1 just above the plasmon, is looked for only where the plasmon lies under 5 eV.", "Between 0.5 and 5 eV, a small sphere of it in water absorbs with its most prominent peak at 3.68 eV, where its cross-section for each volume is 69 μm² per μm³ and ε is −1.3 + 3.8i for the polarisation that absorbs most. By 5 eV that cross-section has risen further, to 84. The sphere's plasmon needs ε₁ near −3.5 and a small ε₂.", "From 3.85 eV to 4.91 eV, ε₁ is negative for one polarisation and positive for another, and that is the widest of several such stretches. But to count as hyperbolic it has to be larger in size than ε₂ in both, and no such range is 0.05 eV wide. Within that stretch it comes nearest at 4.04 eV, where ε is 1.0 + 4.3i across c and −1.4 + 4.9i along c."]}, "run_times": {"this_property": ["r²SCAN+rVV10 single point with independent-particle optics (5 atoms, 432 k-points, 88 bands, k·p interpolation between the k-points): 38 s on 4 vCPUs (AMD EPYC)."]}}